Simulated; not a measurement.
{"formula": "C14H14Br2N4Pb", "space_group": "P2/c", "property": "effective masses", "method": {"name": "r²SCAN+rVV10 without spin–orbit coupling or phonons, as the bare bands' conductivity masses, averaged over each edge's carriers at 300 K", "program": "The DFT code and BoltzTraP2 26.3.1"}, "notes": ["A carrier's mass is the harmonic mean over directions.", "The distance to the next band is the least at one k-point, among the states within 0.1 eV of the edge.", "A density-of-states mass gives the effective density of states at 300 K, and can lie under the conductivity mass where a band isn't parabolic.", "Spin–orbit coupling on its heavy atoms can change the masses markedly.", "Values are capped at 50 mₑ. A heavier mass is only rough, and the interpolation's noise can make it far too light.", "Coordinates of k are in the reciprocal axes of the conventional cell.", "The remaining notes are on the crystal's structure and ground state.", "Without spin–orbit coupling, the gap in r²SCAN+rVV10 of a halide of Tl or Pb is typically about 10% too narrow."], "caution": "Some of these results are doubtful; see the notes after them.", "values": {"electron_mass_mₑ": 21, "electron_masses_by_direction_mₑ": {"along b": 8.9, "at 19° from the normal to the bc plane": "over 50", "at 19° from c": "over 50"}, "electron_mass_within_layers_mₑ": 16, "electron_density_of_states_mass_mₑ": 10, "effective_density_of_conduction_states_at_300_K_per_cm3": 8.5e+20, "conduction_bottom_at": "zone-boundary point k = (0.5, 0, 0)", "distance_to_the_next_conduction_band_eV": 0.0, "hole_mass_mₑ": 3.1, "hole_masses_by_direction_mₑ": {"along b": 1.3, "along c": 5.3, "normal to the bc plane": 49}, "hole_mass_within_layers_mₑ": 2.4, "hole_density_of_states_mass_mₑ": 5.0, "effective_density_of_valence_states_at_300_K_per_cm3": 2.8e+20, "valence_top_at": "near k = (0, 0.17, 0)", "distance_to_the_next_valence_band_eV": 0.0}, "structure": {"cell": {"a": 15.198, "b": 4.114, "c": 16.477, "beta": 117.26}, "sites": [["Pb", "2e", 0, 0.1483, 0.25], ["C", "4g", 0.1302, 0.0537, 0.9847], ["C", "4g", 0.2045, 0.0971, 0.0731], ["C", "4g", 0.2341, 0.2295, 0.4441], ["C", "4g", 0.2982, 0.0321, 0.5978], ["C", "4g", 0.3124, 0.1982, 0.5304], ["C", "4g", 0.3584, 0.1725, 0.2616], ["C", "4g", 0.3786, -0.0055, 0.6914], ["N", "4g", 0.144, 0.1066, 0.421], ["N", "4g", 0.4634, 0.1143, 0.707], ["H", "4g", 0.0567, 0.1532, 0.9636], ["H", "4g", 0.1879, 0.2305, 0.1211], ["H", "4g", 0.2423, 0.3597, 0.3905], ["H", "4g", 0.294, 0.0633, 0.2641], ["H", "4g", 0.3839, 0.3024, 0.5465], ["H", "4g", 0.3403, 0.4286, 0.2444], ["H", "4g", 0.4227, -0.1572, 0.8283], ["Br", "4g", 0.1166, 0.3496, 0.7069]], "relaxed_in": "r²SCAN+rVV10", "starting_structure": "a measured one from the Crystallography Open Database"}, "ground_state": {"method": "r²SCAN+rVV10", "program": "dft", "energy_above_hull_meV_per_atom": 220, "magnetic_order": "none"}, "notes_on_the_results": {"notes": ["Electrons, whose edge lies at the zone-boundary point k = (0.5, 0, 0): 8.91 mₑ along b, 59 at 19° from the normal to the bc plane and 93 at 19° from c, with a harmonic mean of 21.5. Within the layers the mass runs from 8.91 mₑ along b to 61 along [101], with a harmonic mean of 15.6, or 15.1 with the heavier counted as 50. Their density-of-states mass, with all bands and valleys, is 10.4 mₑ. At the edge's own wavevector, the next band lies 0.02 eV higher. Among the states within 0.1 eV of the edge, that vertical distance falls to zero.", "HSE06 puts the conduction bottom at Γ, so the electrons' masses may differ from these.", "With spin–orbit coupling the conduction bottom is at Γ, so the electrons' masses may differ from these."], "on_the_method": {"known_error": "We have no test on bands as narrow as its electrons' and holes', whose masses depend strongly on the functional, and whose real carriers often hop as small polarons."}}, "run_times": {"this_property": ["r²SCAN+rVV10 single point with band energies, 6 runs (70 atoms, 18 k-points): from 12 s (bands at 1 k-point) to 1.7 min (bands at 320 k-points) on 16 vCPUs (AMD EPYC), summing to 5.9 min.", "BoltzTraP2, band interpolation and Boltzmann transport (70 atoms, 4 bands, 399 irreducible k-points): 3 s on 4 vCPUs (AMD EPYC).", "Together these used 94 vCPU-minutes."]}}